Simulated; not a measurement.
{"formula": "ScVRu2", "space_group": "P4/mmm", "property": "Bader charges", "method": {"name": "r²SCAN, with Bader's analysis of the density", "program": "our DFT code", "known_error": "In our tests on over 100 crystals, our DFT code's and VASP's mean charges of an element differed by 0.01 e in the median, and by about 0.3 e at most, in perchlorates, where our DFT code's match a calculation with all the electrons."}, "notes": ["A Bader charge is not an oxidation state: in a salt it's usually smaller, and in an alloy it also counts how the atoms share the space.", "Our own script averages the atoms' charges, and gives any maximum of the density on a bond between two like atoms of a non-metal or metalloid to those atoms.", "Electrons between the atoms, as in an electride, count as an atom's unless the density has a maximum there."], "caution": "The crystal's structure or ground state is in some doubt; see the notes after the results.", "values": {"mean_charges_e": {"Sc": 1.49, "V": 1.15, "Ru": -1.32}, "mean_basin_volumes_Å3": {"Sc": 9.7, "V": 9.5, "Ru": 19.9}}, "structure": {"cell": {"a": 3.063, "c": 6.294}, "sites": [["Sc", "1a", 0, 0, 0], ["V", "1b", 0, 0, 0.5], ["Ru", "2h", 0.5, 0.5, 0.2723]], "relaxed_in": "r²SCAN", "starting_structure": "a calculated one from the Open Quantum Materials Database"}, "ground_state": {"method": "r²SCAN", "program": "our DFT code", "energy_above_hull_meV_per_atom": 0, "magnetic_order": "none"}, "notes_on_the_results": {"notes": ["The remaining notes are on the crystal's structure and ground state.", "Learned potentials relaxed some other structures of this formula and put them higher, and DFT didn't calculate them, so one may still be lower."]}, "run_times": {"this_property": ["Our DFT code, r²SCAN single point with Bader charges (4 atoms, 3,388 k-points): 21 s on 4 vCPUs (AMD EPYC)."]}}